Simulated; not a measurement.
{"formula": "Cr3Ni", "space_group": "Pm-3n", "property": "relaxed structure and formation energy", "method": {"name": "r²SCAN", "program": "dft", "known_error": "On magnetic metals in our tests, it missed measured formation enthalpies by 0.08 eV per atom and volumes by 2% on average. Its competing phases and elements may have used any of our builds. Put on one zero, their energies agreed within 0.13 meV per atom in nine of ten, but about one magnetic run in fifty ended in another state."}, "notes": ["A learned potential took the relaxation's first steps, and DFT finished it. No distortion of lower symmetry was looked for, except any that an order of spins or orbitals brings, so the crystal may be unstable against one.", "The hull is built from a list of measured and predicted phases of these elements, in the same method. Most of those were relaxed by a learned potential and then loosely by DFT, which in a few left the potential's cell as it was.", "In our tests the cohesive energies of 22 transition metals missed by 0.4 eV per atom on average, and a compound carries its elements' errors in proportion.", "The states at the Fermi level are averaged over about 0.1 eV.", "The formation energy is relative to antiferromagnetic bcc Cr and ferromagnetic fcc Ni.", "r²SCAN puts the magnetic metals Cr, Fe and Co too low in energy beside many of their compounds, so one that has been made can seem unstable, most of all where that element is among its competing phases. In our tests, the formation energies of CoSb, Co₂P, Zr₂Co, HfCo₂, FeGe, FeSi and Cr₃Si lay about 0.1 to 0.2 eV per atom above measured ones, but those of Pt's alloys with Cr or Fe (CrPt₃, FePt, FePt₃ and Fe₃Pt) lay about as far below.", "r²SCAN can give a metal moments that are too large, or that the real one lacks, and can choose the wrong order."], "caution": "Some of these results are doubtful; see the notes after them.", "structure": {"cell": {"a": 4.602}, "sites": [["Cr", "6c", 0.25, 0, 0.5], ["Ni", "2a", 0, 0, 0]], "relaxed_in": "r²SCAN", "before_relaxation": {"source": "a calculated one from the Alexandria database", "space_group": "Pm-3n", "cell": {"a": 4.5}, "sites": [["Cr", "6c", 0.25, 0, 0.5], ["Ni", "2a", 0, 0, 0]]}}, "values": {"formation_energy_eV_per_atom": 0.133, "energy_above_hull_meV_per_atom": 133, "cohesive_energy_eV_per_atom": 3.65, "band_gap_eV": 0.0, "states_at_fermi_level_per_eV_per_atom": 0.62, "unenhanced_sommerfeld_coefficient_mJ_per_K2_per_mol_of_atoms": 1.47, "density_g_per_cm3": 7.31, "volume_Å3_per_atom": 12.18, "magnetic_order": "antiferromagnetic", "kind_of_order_is_decided_in_this_method": true, "net_moment_μB_per_formula_unit": 0.0, "dimensions_of_bonding": 3, "is_polar": false, "nearest_neighbours_Å": {"Cr–Cr": 2.3, "Cr–Ni": 2.57}, "neighbours": {"Cr": "10 Cr (2 at 2.30 and 8 at 2.82 Å) and 4 Ni at 2.57 Å", "Ni": "12 Cr at 2.57 Å [icosahedron]"}, "shortest_distances_of_other_pairs_Å": {"Ni–Ni": 3.99}, "lowest_mixture_of_other_formulas": [{"formula": "Cr", "share_of_atoms": 0.75}, {"formula": "Ni", "share_of_atoms": 0.25}], "energy_above_that_mixture_meV_per_atom": 133}, "notes_on_the_results": {"notes": ["Another structure of this formula, one from the Materials Project in space group Fm-3m, lies 29 meV per atom below the crystal. That structure has a formation energy of 0.104 eV per atom and 12.6 Å³ per atom, and is listed with 4 atoms in its primitive cell. On its own mesh of k-points, that structure's gap is zero in r²SCAN.", "In its magnetic order, a distortion strains the crystal by up to 0.4%, which is averaged out in the structure that is given."]}, "run_times": {"relaxation_and_ground_state": ["The learned potential PET-OMat, first guess at the structure, which DFT may not use (8 atoms): 13 s on 4 vCPUs (AMD EPYC).", "r²SCAN single point, 36 runs (8 atoms): from 9 s (500 k-points, light settings) to 57 s (500 k-points, spin-polarised, light settings) on 4 vCPUs (Intel Xeon), summing to 17 min.", "r²SCAN single point, 11 runs (spin-polarised): from 13 s (16 atoms, 6×6×6 k-mesh, light settings) to 44 s (8 atoms, 500 k-points, light settings) on 16 vCPUs (Intel Xeon), summing to 4.6 min.", "r²SCAN relaxation (8 atoms, 500 k-points, spin-polarised, 4 steps): 23 s on 4 vCPUs (Intel Xeon).", "r²SCAN relaxation, 4 runs (spin-polarised): from 10 s (8 atoms, 500 k-points, 5 steps) to 67 s (16 atoms, 6×6×6 k-mesh, 9 steps) on 16 vCPUs (Intel Xeon), summing to 2.1 min.", "r²SCAN single point with band energies (8 atoms, 1,024 k-points, bands at 226 k-points, spin-polarised): 45 s on 16 vCPUs (Intel Xeon).", "Together these used 3.2 vCPU-hours."]}}